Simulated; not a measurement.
{"formula": "Ca2SnS4", "space_group": "Pbam", "property": "orbital make-up of the electronic states", "method": {"name": "r²SCAN, with Löwdin's projections of the states", "program": "our DFT code", "known_error": "In our tests on 61 crystals, our DFT code and VASP agreed within 0.05 eV on a centre and 1 point on a share nine times in ten, but another choice of orbitals often changes a share by 10 to 60% of itself, and typically moves a centre by 0.1 eV, or by 0.3 for an early metal's d and 0.7 for a metal's p."}, "notes": ["Our DFT code projects the states on free atoms' orbitals, made orthogonal by Löwdin's method, and our own script averages over energy, so counts and shares are approximate.", "A shell's centre is the mean energy of the middle 80% of its filled states, over all its element's atoms, and its marks are the means around their 10% and 90% points. Its count includes its share of the bonds, so a formally empty shell has one too.", "Energies are from the valence-band top, and states are counted down to −17 eV. A shell may have gaps between its marks, so its centre is a mean and needn't be a level. Weight in a distant band can pull a mark far out, and the centre too.", "The shares of the highest filled and the lowest empty state are means over any states that are degenerate with them. Those within 0.3 eV can differ, since a flatter band nearby can outweigh that state.", "The rest of the states lies in shells that aren't named, such as most elements' outer s, or in no orbital, as between the atoms. Most metals' empty p shells aren't projected on, so their neighbours' counts and shares take in part of that weight.", "The empty d shell of Ca is projected on for the shares, and not for the counts.", "The d shell of Ca is wide enough to take in part of the neighbours' states, so its weight in the filled states can be too high.", "These states are calculated without spin–orbit coupling, which would split Sn 5p.", "The remaining notes are on the crystal's structure and ground state.", "The gap in r²SCAN is typically 20 to 30% too narrow, by our tests."], "caution": "The crystal's structure or ground state is in some doubt; see the notes after the results.", "values": {"filled_shells": {"Sn 5s": {"electrons_per_atom": 1.2, "centre_eV": -7.43, "lower_mark_eV": -12.8, "upper_mark_eV": -5.4}, "Sn 5p": {"electrons_per_atom": 2.0, "centre_eV": null, "lower_mark_eV": null, "upper_mark_eV": -2.0}, "S 3p": {"electrons_per_atom": 5.0, "centre_eV": -1.65, "lower_mark_eV": -3.8, "upper_mark_eV": -0.4}}, "shares_within_0.3_eV_of_the_valence_band_top_percent": {"S 3p": 93, "Ca 3d": 5, "Sn 5p": 1, "the rest": 2}, "shares_within_0.3_eV_of_the_conduction_band_bottom_percent": {"Sn 5s": 35, "S 3p": 32, "Ca 3d": 26, "Sn 5p": 1, "the rest": 7}, "shares_of_the_highest_filled_state_percent": {"S 3p": 95, "Ca 3d": 2, "Sn 5p": 1, "the rest": 2}, "shares_of_the_lowest_empty_state_percent": {"Sn 5s": 36, "S 3p": 30, "Ca 3d": 27, "the rest": 7}}, "structure": {"cell": {"a": 7.079, "b": 11.453, "c": 3.948}, "sites": [["Ca", "4g", 0.0929, 0.3155, 0], ["Sn", "2b", 0, 0, 0.5], ["S", "4g", 0.2353, 0.0509, 0], ["S", "4h", 0.1254, 0.7971, 0.5]], "relaxed_in": "r²SCAN", "starting_structure": "a calculated one from the Alexandria database"}, "ground_state": {"method": "r²SCAN", "program": "our DFT code", "energy_above_hull_meV_per_atom": 20, "magnetic_order": "none"}, "notes_on_the_results": {"notes": ["Part of Sn 5p lies far down, among the s bands, which pull its lower mark down to −11.9 eV, and can pull its centre too, which comes out at −5.55 eV, so neither is given as a value.", "The remaining notes are on the crystal's structure and ground state.", "Another structure of this formula, one from the Materials Project in space group Pnma, lies 19 meV per atom below the crystal."]}, "run_times": {"this_property": ["Our DFT code, r²SCAN single point with density of states, 2 runs (14 atoms, 84 k-points, 560-point k-mesh for the density of states): 17 to 21 s each on 16 vCPUs (AMD EPYC).", "Of these, the runs added for the analysis of the shells (methods run: r²SCAN) used 4.5 vCPU-minutes.", "Of these, the runs added for the analysis of the band edges (methods run: r²SCAN) used 5.6 vCPU-minutes.", "A calculation may also rest on runs that weren't added for it."]}}